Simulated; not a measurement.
{"formula": "NaTiSi2O6", "space_group": "P-1", "property": "band gap and magnetic moments under pressure", "method": {"name": "r²SCAN+U (U = 1.4 eV on Ti), from cells of slightly less and more volume with the shape and atoms relaxed, at 0 K", "program": "dft", "known_error": "In our tests of r²SCAN on nine mostly stiff crystals without moments, the gap's dE/d ln V was on average 1.0 eV from the measured one and its dE/dP 7 meV per GPa, though a soft crystal's error per GPa can be many times that, and those tests say nothing of a magnet's slopes."}, "notes": ["The remaining notes are on the crystal's structure and ground state.", "r²SCAN+U can choose the wrong magnetic order, or give one to a crystal that really has none.", "A U can give moments to a compound with one d electron that really has none, as it does the metal SrVO₃, and VO₂, whose ions really pair.", "With a U, an order of the d orbitals can distort a crystal far more than it really does."], "caution": "Some of these results are doubtful; see the notes after them.", "structure": {"cell": {"a": 5.322, "b": 6.534, "c": 6.663, "alpha": 84.91, "beta": 77.48, "gamma": 77.77}, "sites": [["Na", "2i", 0.243, 0.1974, 0.2981], ["Ti", "2i", 0.255, 0.599, 0.9033], ["Si", "2i", 0.2419, 0.1219, 0.7941], ["Si", "2i", 0.2569, 0.7004, 0.3839], ["O", "2i", 0.0161, 0.1408, 0.657], ["O", "2i", 0.1505, 0.3048, 0.9605], ["O", "2i", 0.1909, 0.6086, 0.6141], ["O", "2i", 0.3022, 0.8866, 0.8898], ["O", "2i", 0.3546, 0.5355, 0.2002], ["O", "2i", 0.481, 0.8455, 0.3598]], "relaxed_in": "r²SCAN+U (U = 1.4 eV on Ti)", "starting_structure": "a measured one from the Crystallography Open Database"}, "values": {"gap_slope_with_pressure_meV_per_GPa": -18.7, "gap_slope_with_log_volume_eV": 2.17, "least_direct_gap_slope_with_log_volume_eV": null, "log_moment_slope_with_log_volume": 0.2, "hydrostatic_bulk_modulus_GPa": 116}, "measured": ["Measured on NaTi(SiO3)2 (C2/c): bulk modulus 115.9 GPa (single crystal, high-pressure single-crystal X-ray diffraction)."], "ground_state": {"method": "r²SCAN+U", "program": "dft", "energy_above_hull_meV_per_atom": 0, "band_gap_eV": 1.91, "magnetic_order": "antiferromagnetic"}, "notes_on_the_results": {"notes": ["With 2% less and more volume (steps of 0.02 in ln V), and the shape and atoms relaxed, in the same magnetic order, the pressure changes by +2.37 and −2.26 GPa, which is a bulk modulus of 116 GPa. Each 1% of volume changes a by 0.36%, b by 0.36% and c by 0.36%, and the angles too.", "The r²SCAN+U gap changes by −44 meV when squeezed and by +42 meV when stretched, so dE/d ln V is 2.17 eV and dE/dP is −18.7 meV per GPa.", "The least direct gap changes by −43 meV when squeezed and by +34 meV when stretched. Those make no single slope. The squeezed side alone gives a dE/d ln V of 2.17 eV and the stretched side 1.69, and neither counts as a result.", "The integral of the spin density's size, which is 0.11 μB per atom, changes by −0.42% when squeezed and by +0.38% when stretched, so d ln m/d ln V is 0.20.", "The remaining notes are on the crystal's structure and ground state.", "The crystal's relaxation began in space group C2/c with 20 atoms in the primitive cell, and didn't keep that symmetry."]}, "run_times": {"this_property": ["r²SCAN+U relaxation in a fixed cell, 11 runs (40 atoms, 90 k-points, spin-polarised): from 59 s (2 steps) to 2.9 min (7 steps) on 16 vCPUs (AMD EPYC), summing to 24 min.", "r²SCAN+U single point with band energies, 3 runs (40 atoms, 90 k-points, bands at 63 k-points, spin-polarised): 63 to 82 s each on 16 vCPUs (AMD EPYC), summing to 3.6 min.", "Together these used 7.3 vCPU-hours."]}}